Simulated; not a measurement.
{"formula": "Y2CS", "space_group": "R-3m", "property": "band gap under pressure", "method": {"name": "r²SCAN, from cells of slightly less and more volume with the shape and atoms relaxed, at 0 K", "program": "dft", "known_error": "In our tests of r²SCAN on nine mostly stiff crystals without moments, the gap's dE/d ln V was on average 1.0 eV from the measured one and its dE/dP 7 meV per GPa, though a soft crystal's error per GPa can be many times that."}, "caution": "The crystal's structure or ground state is in some doubt; see the notes after the results.", "values": {"gap_slope_with_pressure_meV_per_GPa": -27.7, "gap_slope_with_log_volume_eV": 3.04, "least_direct_gap_slope_with_log_volume_eV": 3.19, "hydrostatic_bulk_modulus_GPa": 110}, "structure": {"cell": {"a": 3.72, "c": 19.074}, "sites": [["Y", "6c", 0, 0, 0.263], ["C", "3a", 0, 0, 0], ["S", "3b", 0, 0, 0.5]], "relaxed_in": "r²SCAN", "starting_structure": "a calculated one from the Alexandria database"}, "ground_state": {"method": "r²SCAN", "program": "dft", "energy_above_hull_meV_per_atom": 0, "band_gap_eV": 0.12, "magnetic_order": "none"}, "notes_on_the_results": {"notes": ["With 1% less and more volume (steps of 0.01 in ln V), and the shape and atoms relaxed, the pressure changes by +1.12 and −1.08 GPa, which is a bulk modulus of 110 GPa. Each 1% of volume changes a by 0.33% and c by 0.34%.", "The r²SCAN gap changes by −31 meV when squeezed and by +30 meV when stretched, so dE/d ln V is 3.04 eV and dE/dP is −27.7 meV per GPa.", "The least direct gap changes by −33 meV when squeezed and by +31 meV when stretched, so its dE/d ln V is 3.19 eV and its dE/dP is −29.0 meV per GPa.", "The remaining notes are on the crystal's structure and ground state.", "In r²SCAN, a gap as narrow as this crystal's is often half the real one, or less."]}, "run_times": {"this_property": ["r²SCAN relaxation in a fixed cell, 2 runs (4 atoms, 500 k-points): 5 s (3 steps) and 6 s (2 steps) on 16 vCPUs (AMD EPYC).", "r²SCAN relaxation in a fixed cell (4 atoms, 500 k-points, 3 steps): 3 s on one H100 GPU.", "r²SCAN relaxation in a fixed cell, 2 runs (4 atoms, 500 k-points, 1 step): 8 s each on 4 vCPUs (AMD EPYC).", "r²SCAN single point with band energies, 3 runs (4 atoms): from 7 s (338 k-points, bands at 154 k-points) to 9 s (500 k-points, bands at 300 k-points) on 4 vCPUs (AMD EPYC), summing to 24 s.", "Together these used 5.6 vCPU-minutes and 3 s of an H100."]}}